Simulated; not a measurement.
{"formula": "RbPTeO5", "space_group": "P-1", "property": "refractive index and optical absorption", "method": {"name": "r²SCAN by independent particles, moved to HSE06's gap, without excitons, local fields, phonons or spin–orbit coupling", "program": "dft", "known_error": "In our tests on 54 crystals with direct gaps over 1.2 eV, it missed the refractive index measured below the gap by 3% on average, while Abbe numbers were about a quarter too high, and absorption near the edge was often only half the measured."}, "notes": ["If p, d or f levels of Te form a band edge, spin–orbit coupling mixes them, which can shrink the spread between polarisations.", "Coordinates of k are in the reciprocal axes of the conventional cell.", "The remaining notes are on the crystal's structure and ground state.", "The gap in r²SCAN is typically 20 to 30% too narrow, by our tests."], "caution": "Some of these results are doubtful; see the notes after them.", "values": {"refractive_index_at_long_wavelengths": 1.74, "electronic_permittivity": 3.03, "refractive_index_at_589_nm": 1.77, "refractive_index_at_589_nm_by_polarisation": {"at 22° from c": 1.67, "nearly perpendicular to the bc plane": 1.8, "at 48° from b": 1.83}, "birefringence_at_long_wavelengths": 0.142, "birefringence_at_589_nm": 0.159, "abbe_number": 36, "onset_of_direct_absorption_at_1_per_μm_eV": 5.41, "onset_above_band_gap_eV": 0.1, "onset_of_direct_absorption_at_10_per_μm_eV": 5.6, "direct_absorption_at_589_nm_per_μm": 0, "efficiency_of_an_ideal_solar_cell_0.5_μm_thick_by_direct_absorption_percent": 0.0}, "structure": {"cell": {"a": 6.575, "b": 6.845, "c": 7.476, "alpha": 115.11, "beta": 101.68, "gamma": 106.92}, "sites": [["Rb", "2i", 0.146, 0.3024, 0.3415], ["P", "2i", 0.1474, 0.3365, 0.8289], ["Te", "2i", 0.4327, 0.8421, 0.2474], ["O", "2i", 0.0933, 0.8182, 0.1938], ["O", "2i", 0.1527, 0.5082, 0.7549], ["O", "2i", 0.2348, 0.15, 0.7089], ["O", "2i", 0.3013, 0.4742, 0.0744], ["O", "2i", 0.4409, 0.7989, 0.4816]], "relaxed_in": "r²SCAN", "starting_structure": "a guess, made by putting other elements into another crystal's structure, and relaxing or resizing it with learned potentials"}, "ground_state": {"method": "r²SCAN", "program": "dft", "energy_above_hull_meV_per_atom": 0, "magnetic_order": "none"}, "notes_on_the_results": {"notes": ["Every transition is moved up by 0.83 eV, which makes the least direct gap 5.41 eV, as in HSE06. The band gap in HSE06 is 5.31 eV, and without phonons nothing is absorbed between the two.", "The transition across r²SCAN's least direct gap, at a point near k = (0.45, −0.46, 0.54), is allowed: its Kane energy 2|p|²/m is 1.38 eV, as a mean over polarisations.", "Some polarisation reaches 1 per μm at 5.41 eV, and at 5.59 eV all of them do, a spread of 0.19 eV. The first polarisation lies at 48° from b and the last at 19° from c, 87° apart.", "Up to 12 eV, the mean ε₂, smoothed by 0.1 eV, has peaks of 3.3 at 7.0 eV and 3.4 at 7.6 eV.", "Spin–orbit coupling, which is left out, narrows the least direct gap by 0.06 eV, and may move the onsets by as much.", "The onsets share the error of HSE06's gap. In our tests on crystals other than halides to which it gave 4 to 6 eV, HSE06 missed 14 measured band gaps by 0.4 eV on average, nearly always too narrow, and 28 edges of absorption by as much, either way."]}, "run_times": {"this_property": ["HSE06 single point with band energies (16 atoms, 3×3×3 k-mesh, bands at 10 k-points): 25 s on 16 vCPUs (Intel Xeon).", "r²SCAN single point with independent-particle optics (16 atoms, 64 k-points, 115 bands, k·p interpolation between the k-points): 90 s on 4 vCPUs (Intel Xeon).", "r²SCAN single point with independent-particle optics (16 atoms, 64 k-points, 1 k-point for the optics, 34 empty bands): 43 s on 4 vCPUs (Intel Xeon).", "Together these used 16 vCPU-minutes."]}}